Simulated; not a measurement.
{"formula": "Ag6OsF12", "space_group": "R-3", "property": "refractive index and optical absorption", "method": {"name": "r²SCAN by independent particles, moved to HSE06's gap, without excitons, local fields, phonons or spin–orbit coupling", "program": "dft", "known_error": "Our tests don't cover a spectrum that fails its checks."}, "notes": ["In a magnet one shift for all transitions is crude, and those within an ion's own shell, which colour many such crystals, are missing. If p, d or f levels of Os form a band edge, spin–orbit coupling mixes them, which can brighten a weak or forbidden transition, though not one that parity forbids.", "The remaining notes are on the crystal's structure and ground state.", "The ground state's band edges weren't searched for again with spin–orbit coupling, so its gap with that may be too wide. The ground state's two gaps alone don't show whether spin–orbit coupling has inverted the bands.", "The magnetic orders were compared without spin–orbit coupling, which is strong on Os, and can change which is lowest.", "r²SCAN can choose the wrong magnetic order, or give one to a crystal that really has none."], "caution": "Some of these results are doubtful; see the notes after them.", "structure": {"cell": {"a": 10.183, "c": 9.89}, "sites": [["Ag", "18f", 0.0307, 0.243, 0.6412], ["Os", "3a", 0, 0, 0], ["F", "18f", 0.014, 0.2274, 0.3936], ["F", "18f", 0.0572, 0.175, 0.8922]], "relaxed_in": "r²SCAN", "starting_structure": "a calculated one from the Alexandria database"}, "values": {"refractive_index_at_589_nm": null, "onset_of_direct_absorption_at_1_per_μm_eV": null}, "ground_state": {"method": "r²SCAN", "program": "dft", "energy_above_hull_meV_per_atom": 28, "magnetic_order": "antiferromagnetic"}, "notes_on_the_results": {"notes": ["The unshifted direct gap is under 0.15 eV. The dipoles grow as one over that gap, and a shift doesn't shrink them, so the absorption near the edge can be far too high. So none of the figures in these notes is given as a value.", "Optical spectrum by independent particles, in the DFT code with r²SCAN, without excitons, local fields, phonons or spin–orbit coupling. Every transition is moved up by 0.09 eV, which makes the least direct gap 0.24 eV, as in HSE06. That is also its band gap, to within 0.02 eV.", "The transition across r²SCAN's least direct gap is weak: its Kane energy 2|p|²/m is 0.05 eV, as a mean over polarisations (0.08 across c and 0.00 along c). That is summed over the 2 transitions within about 0.03 eV of the lowest. No transition at that point up to 3.0 eV higher has a mean Kane energy of 1 eV. But absorption is strong just above that gap, from transitions at other k-points, so this one doesn't describe the edge, which is given no Kane energy.", "Averaged over polarisations, absorption reaches 1 per μm (10⁴ cm⁻¹) at 0.24 eV, which is 0.02 eV above the band gap of 0.22 eV, and 10 per μm at 0.25 eV. At 589 nm (2.10 eV) it is 3.9 per μm.", "The polarisations' onsets lie close together: their spread, from where one reaches 1 per μm to where all do, is 0.02 eV.", "Up to 7 eV, the mean ε₂, smoothed by 0.1 eV, has peaks of 37 at 0.3 eV, 3.5 at 1.1 eV and 2.6 at 5.8 eV.", "With the ions held, the mean permittivity is 26.88 in the static limit, for a long-wave index of 5.18 and a birefringence of 3.451. At 589 nm the mean refractive index is 1.44 (1.32 across c and 1.66 along c), with a birefringence of 0.343. That photon's energy lies above the direct gap, so the index there is the real part of a complex one, and can change fast with the wavelength. The mean index rises by 0.1101 from 656 to 486 nm, for an Abbe number of 4.1, which doesn't count, since the crystal absorbs at or near those wavelengths.", "Sunlight (AM1.5G) offers 69.0 mA/cm² above the band gap of 0.22 eV, of which a film 500 nm thick on a mirror, with no reflection at its front, absorbs 67.4. With only the radiative loss of a perfect absorber with that gap, the film's efficiency would be 1.9%.", "The remaining notes are on the crystal's structure and ground state.", "Without a U, the gap in r²SCAN of a compound with moments on an open d shell can be several times too narrow."]}, "run_times": {"this_property": ["HSE06 single point with band energies, 3 runs (38 atoms, 16 k-points, spin-polarised): from 85 s to 1.9 min (both of those: bands at 2 k-points) on 32 vCPUs (Intel Xeon), summing to 4.8 min.", "PBEsol+U single point, 6 runs (38 atoms, 9 k-points, spin-polarised): 13 to 28 s each on 4 vCPUs (Intel Xeon), summing to 2.2 min.", "PBEsol+U search for the lowest filling of the orbitals (38 atoms, 9 k-points, spin-polarised, light settings): 22 s on 4 vCPUs (Intel Xeon).", "r²SCAN single point with independent-particle optics (38 atoms, 162 k-points, 346 bands, k·p interpolation between the k-points, spin-polarised): 3.0 min on 16 vCPUs (Intel Xeon).", "r²SCAN single point with independent-particle optics (38 atoms, 162 k-points, 1 k-point for the optics, 54 empty bands, spin-polarised): 2.1 min on 16 vCPUs (Intel Xeon).", "Together these used 4.1 vCPU-hours."]}}